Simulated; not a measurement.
{"material": "amorphous Ge₁₆As₉Si₇Se₆₈", "nominal_atomic_percent": {"As": 9.0, "Ge": 16.0, "Se": 68.0, "Si": 7.0}, "how_its_cells_were_made": "A learned potential (a NEP) cooled 6 melts of about 100 atoms (starting temperature 1200 K) at 0.7 K/ps, under 0.3 GPa, and another, PET-MAD, annealed them. VASP, in r²SCAN+rVV10 without spin, then relaxed each glass's atoms and volume at 0 K. The melts were cooled under a load, which was chosen to bring six trial glasses near their measured densities. So fast a quench leaves more disorder than a real glass has, and the composition may really crystallise or unmix.", "cell": "Number 3 of 6. One cell's values scatter about the glass's.", "atoms_in_the_cell": {"As": 8, "Ge": 16, "Se": 67, "Si": 7}, "structure": {"method": "A learned potential's quench, last relaxed in r²SCAN+rVV10 by our DFT code.", "cubic_cell_side_angstrom": 14.423, "positions_angstrom": {"As": [[9.85, 10.87, 7.1], [11.58, 12.15, 0.07], [7.45, 7.59, 13.49], [3.55, 10.7, 0.39], [13.57, 10.13, 3.02], [11.34, 6.44, 1.44], [4.8, 3.84, 9.06], [4.04, 12.35, 5.29]], "Ge": [[12.97, 9.87, 6.41], [11.29, 7.16, 12.55], [1.95, 0.65, 4.38], [1.81, 9.06, 4.94], [13.36, 1.1, 8.77], [6.46, 1.32, 10.31], [6.36, 6.22, 6.79], [3.47, 7.95, 7.82], [11.62, 12.17, 8.44], [13.94, 5.13, 14.26], [3.08, 5.72, 5.14], [5.9, 12.41, 12.48], [8.58, 8.08, 2.58], [2.07, 14.41, 7.34], [9.46, 4.2, 6.18], [0.17, 7.06, 11.27]], "Se": [[8.59, 6.42, 5.98], [4.12, 4.74, 14.02], [11.18, 5.4, 9.15], [13.54, 5.7, 2.11], [1.7, 11.47, 13.43], [6.44, 5.6, 9.06], [0.32, 2.94, 13.85], [12.42, 11.43, 4.72], [6.86, 1.85, 13.78], [13.76, 11.07, 8.31], [11.34, 4.09, 4.72], [11.79, 8.39, 0.05], [13.72, 3.08, 7.52], [11.09, 12.37, 10.78], [5.85, 1.89, 8.08], [9.08, 7.33, 11.72], [12.51, 8.07, 10.73], [8.53, 10.16, 8.95], [6.46, 12.35, 5.35], [5.13, 12.48, 0.3], [10.98, 8.77, 7.02], [4.02, 14.18, 3.67], [0.98, 13.15, 0.44], [7.79, 9.24, 4.48], [5.01, 10.52, 11.37], [8.23, 2.41, 5.19], [1.5, 4.35, 4.19], [5.87, 3.0, 2.49], [11.75, 14.34, 7.48], [5.5, 8.41, 6.72], [0.54, 5.0, 10.19], [2.41, 2.07, 6.25], [10.23, 11.69, 1.98], [7.59, 12.31, 9.04], [14.04, 8.1, 5.19], [4.09, 13.17, 7.58], [4.49, 9.18, 13.24], [13.48, 12.43, 1.66], [3.59, 7.76, 10.19], [1.53, 8.85, 10.49], [3.32, 7.69, 3.8], [4.95, 14.05, 11.04], [8.25, 12.37, 12.8], [2.38, 9.95, 7.07], [12.5, 2.15, 10.72], [8.24, 5.65, 0.23], [0.95, 0.01, 9.44], [6.78, 11.11, 3.38], [3.38, 1.19, 0.38], [5.64, 3.31, 11.29], [0.5, 1.5, 2.68], [7.38, 6.04, 2.37], [7.8, 14.28, 2.4], [11.2, 0.43, 3.86], [0.78, 13.39, 5.62], [10.83, 7.83, 3.33], [9.87, 3.56, 8.41], [9.66, 2.94, 1.61], [0.87, 6.92, 13.51], [5.21, 4.66, 5.43], [1.46, 10.75, 3.32], [8.13, 9.35, 0.62], [8.81, 0.95, 10.56], [2.73, 4.62, 1.85], [2.15, 6.09, 7.26], [11.0, 0.07, 0.07], [11.89, 4.89, 13.0]], "Si": [[13.01, 4.02, 9.47], [1.81, 2.64, 1.15], [10.08, 2.42, 3.83], [10.03, 13.98, 2.09], [8.91, 13.1, 10.74], [5.0, 2.84, 0.35], [7.6, 1.94, 1.5]]}}, "density": {"method": "The volume that VASP's r²SCAN+rVV10 gave after the learned potential's quench.", "known_error": "It was about 4% under the measured density in 32 chalcogenide glasses and films.", "g_per_cm3": 4.01}, "thermal_conductivity": {"method": "Calculated by the harmonic theory of Allen and Feldman, in r²SCAN+rVV10 without spin, by our plane-wave PAW DFT code. That relaxed the cell's atoms again at its volume, to 0.003 eV/Å, and found its force constants by perturbation theory, at 300 eV and Γ. They were interpolated to 4×4×4 wavevectors, with the long-ranged forces of the Born charges. A mode's diffusivity sums its couplings to the others by the heat flux, and we gave that sum's delta function a Gaussian's standard deviation of 0.43 meV, which is four spacings of the lower half of the modes. The modes have Bose–Einstein statistics, and the structure is frozen at every temperature. Anharmonicity, the long free paths of sound waves, any electrons' heat and a film's interfaces are left out.", "known_error": "It usually reads low, and it failed its check on changes. For about 35 chalcogenide glasses and films at room temperature, it gave a median of about 0.75 of the measured value, and 0.6 to 1.15 for eight in ten. Most bulk selenides read about 0.7, as did Ge₂Sb₂Te₅, the best-measured film, while one laboratory's films and two Te-rich glasses mostly read high. It followed the changes among bulk Ge–Ga–Se glasses, but among like tellurides it did worse than assuming none. Other temperatures are unchecked, and many such glasses soften or crystallise below 600 K.", "cautions": ["Some of these results are doubtful; see the notes after them."], "at_300_k_w_per_m_k": 0.137, "along_x_y_and_z_at_300_k_w_per_m_k": [0.161, 0.124, 0.125], "by_temperature_w_per_m_k": {"100 K": 0.123, "150 K": 0.13, "200 K": 0.134, "250 K": 0.136, "300 K": 0.137, "400 K": 0.138, "500 K": 0.138, "600 K": 0.139}, "notes_on_the_results": {"cautions": ["In this cell, some interpolated modes away from Γ are imaginary, and are left out."]}}, "dielectric_response": {"method": "Perturbation theory in r²SCAN+rVV10 by our DFT code, on one shifted k-point, with the ions' part from the harmonic modes at Γ. One soft mode can dominate that part in a cell.", "known_error": "These weren't checked against measurements, and defect levels in a quenched cell's gap can inflate them. In 99 chalcogenide cells the electronic constant was a median 6% above that of a method in VASP, and the static one 9%.", "electronic_dielectric_constant": 6.02, "static_dielectric_constant": 8.7, "mean_born_charges_e": {"As": 1.5, "Ge": 2.31, "Se": -0.98, "Si": 2.35}}, "run_times": ["r²SCAN+rVV10 relaxation, perturbation theory with a field and Allen–Feldman sums in our DFT code (98 atoms): 995 s on 16 vCPUs (AMD EPYC)."]}